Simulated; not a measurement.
{"formula": "Ba3Sr2Al5Sn", "space_group": "P-6m2", "property": "Bader charges", "method": {"name": "r²SCAN, with Bader's analysis of the density", "program": "our DFT code", "known_error": "In our tests on over 100 crystals, our DFT code's and VASP's mean charges of an element differed by 0.01 e in the median, and by about 0.3 e at most, in perchlorates, where our DFT code's match a calculation with all the electrons."}, "notes": ["Sites are numbered by element in the order of the structure's list, and are given only where an element's atoms differ by 0.05 e or more.", "A Bader charge is not an oxidation state: in a salt it's usually smaller, and in an alloy it also counts how the atoms share the space.", "Our own script averages the atoms' charges, and gives any maximum of the density on a bond between two like atoms of a non-metal or metalloid to those atoms.", "Electrons between the atoms, as in an electride, count as an atom's unless the density has a maximum there.", "The values leave out spin–orbit coupling."], "structure": {"cell": {"a": 5.971, "c": 11.099}, "sites": [["Ba", "1a", 0, 0, 0], ["Ba", "2h", "1/3", "2/3", 0.199], ["Sr", "2i", "2/3", "1/3", 0.3305], ["Al", "2g", 0, 0, 0.3205], ["Al", "3k", 0.1764, 0.8236, 0.5], ["Sn", "1e", "2/3", "1/3", 0]], "relaxed_in": "r²SCAN", "starting_structure": "a calculated one from the Open Quantum Materials Database"}, "values": {"mean_charges_e": {"Ba": 1.09, "Sr": 1.26, "Al": -0.73, "Sn": -2.15}, "charges_of_unlike_sites_e": {"Al1": -0.95, "Al2": -0.58}, "mean_basin_volumes_Å3": {"Ba": 31.6, "Sr": 21.6, "Al": 29.0, "Sn": 59.4}}, "ground_state": {"method": "r²SCAN", "program": "our DFT code", "energy_above_hull_meV_per_atom": 16, "magnetic_order": "none"}, "run_times": {"this_property": ["Our DFT code, r²SCAN single point with Bader charges (11 atoms, 405 k-points): 29 s on 4 vCPUs (AMD EPYC)."]}}